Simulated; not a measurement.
{"formula": "Y5MgRh4", "space_group": "P4/mmm", "property": "electric field gradients and quadrupole couplings", "method": {"name": "r²SCAN", "program": "dft", "known_error": "In our tests on 74 crystals, 83 quadrupole couplings of various elements lay typically 10% from the measured ones, and within 25% four times in five, though small ones can be far off."}, "notes": ["The gradients are for atoms at rest. Vzz is the tensor's principal value of largest size. A coupling is the size of eQVzz/h, for the isotope's tabulated quadrupole moment Q (Stone, IAEA, INDC(NDS)-0833, 2021). A site's number counts its element's sites in the structure's order."], "caution": "Some of these results are doubtful; see the notes after them.", "values": {"sites": {"Y1": {"Vzz_1e21_V_per_m2": 0.97, "asymmetry": 0.0}, "Y2": {"Vzz_1e21_V_per_m2": 0.93, "asymmetry": 0.0}, "Y3": {"Vzz_1e21_V_per_m2": 1.43, "asymmetry": 0.0}, "Mg": {"Vzz_1e21_V_per_m2": 0.65, "asymmetry": 0.0, "Vzz_axis": "along c", "isotope": "25Mg", "quadrupole_coupling_size_MHz": 3.1, "highest_NQR_line_MHz": 0.931}, "Rh1": {"Vzz_1e21_V_per_m2": -1.53, "asymmetry": 0.0}, "Rh2": {"Vzz_1e21_V_per_m2": -1.09, "asymmetry": 0.0}}}, "structure": {"cell": {"a": 3.454, "c": 18.034}, "sites": [["Y", "1a", 0, 0, 0], ["Y", "2g", 0, 0, 0.1872], ["Y", "2g", 0, 0, 0.3726], ["Mg", "1d", 0.5, 0.5, 0.5], ["Rh", "2h", 0.5, 0.5, 0.094], ["Rh", "2h", 0.5, 0.5, 0.2841]], "relaxed_in": "r²SCAN", "starting_structure": "a calculated one from the Alexandria database"}, "ground_state": {"method": "r²SCAN", "program": "dft", "energy_above_hull_meV_per_atom": 36, "magnetic_order": "none"}, "notes_on_the_results": {"notes": ["At Y1, Y2, Y3, Rh1 and Rh2, a coarser mesh of k-points may change the gradient by up to a quarter, or by 0.04 × 10²¹ V/m² where it is small."]}, "run_times": {"this_property": ["r²SCAN single point with electric field gradients, 2 runs (10 atoms): 10 s (900 k-points) and 14 s (1,944 k-points) on 16 vCPUs (AMD EPYC)."]}}